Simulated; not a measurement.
{"formula": "Cu2MgSiSe3S", "space_group": "Cm", "property": "point defect", "of": {"defect": "Co on Mg's site"}, "method": {"name": "DD-RSH-CAM supercell at one k-point, with the atoms held where r²SCAN left them after a search in PBEsol, and corrected for its size", "program": "VASP 6.6.1, with our DFT code for the band gap and the permittivities, and pydefect 0.10.1 for the correction", "known_error": "Only four levels of V to Ni in semiconductors were checked, which were 0.5 eV from measured ones on average and up to 1.2."}, "notes": ["Charges from +3 to −3 were calculated, in a supercell of 48 atoms whose images lie 10.3 Å apart. There, at one mean-value k-point, away from Γ, VASP relaxed 39 defect structures with PBEsol, and then, with r²SCAN, the best at each charge that the defect held. A relaxation stops, often at its first step in the second functional, once it is predicted to gain under 4 meV more in the first or 8 meV in the second, and that gain is counted. One that runs out of steps may have up to 50 meV left. The size correction (after Kumagai and Oba) uses a static permittivity of 8.8 to 9.1 by axis.", "VASP then ran DD-RSH-CAM on five of the defect's structures and on the perfect cell, with the atoms held. Those are the states that were stable in r²SCAN or might become so, with any other spin that lay lowest in PBEsol but that neither of the two could hold, and the hybrid hasn't tested any other charge. The valence-band top is the perfect cell's highest level, moved by r²SCAN's step from its k-point to the true top, and the gap of 2.9 eV is DD-RSH-CAM's by our DFT code. DD-RSH-CAM's share of exact exchange falls from 100% at short range to 14% at long range, which is the inverse of the crystal's electronic permittivity, and is half way between at 0.4 Å. In our tests DD-RSH-CAM gives Cu₂O its measured gap, but makes those of CuCl, CuBr and CuI 0.5 to 0.8 eV too wide.", "Where Co has a partly filled d or f shell, its levels are less sure, since its structures and spins come from semilocal functionals, and a hybrid too can misplace such a shell.", "Only the nearest neighbours are listed, so longer bonds may be left out.", "The remaining notes are on the crystal's structure and ground state.", "r²SCAN puts Cu's and Ag's filled d levels too high, so such a compound's gap is typically 0.6 to 1.1 eV too narrow, and can close."], "caution": "Some of these results are doubtful; see the notes after them.", "structure": {"cell": {"a": 7.922, "b": 7.937, "c": 6.629, "beta": 126.18}, "sites": [["Cu", "4b", 0, 0.2359, 0], ["Mg", "2a", 0.4812, 0, 0.4739], ["Si", "2a", 0.9988, 0, 0.4828], ["Se", "2a", 0.6395, 0, 0.2252], ["Se", "4b", 0.1235, 0.2298, 0.7423], ["S", "2a", 0.0955, 0, 0.2384]], "relaxed_in": "r²SCAN", "starting_structure": "a calculated one from the Open Quantum Materials Database"}, "values": {"host_band_gap_eV": 2.85, "stable_charges": [0], "transition_levels": []}, "ground_state": {"method": "r²SCAN", "program": "our DFT code", "energy_above_hull_meV_per_atom": 20, "magnetic_order": "none"}, "notes_on_the_results": {"notes": ["The defect is neutral at every Fermi level, with no level found in the gap. No positive state was found to be stable in the gap. No negative state was found to be stable in the gap (though the crossing (0/−1) lies only 0.36 eV inside the conduction band).", "Counting from the valence-band top, the study from r²SCAN's energies, in HSE06's gap of 2.2 eV, has (0/−1) at 1.52 eV. That puts (0/−1) 0.70 eV below HSE06's conduction-band bottom.", "At a charge of 0, with three unpaired electrons and 97% of the atoms' spin on one Co, it has 1 S at 2.34 Å and 3 Se at 2.46 to 2.48 Å, where Mg had 1 S at 2.48 Å and 3 Se at 2.59 Å.", "In DD-RSH-CAM some of the charge is in a band at a charge of +1, so that state is left out.", "At a charge of −1, DD-RSH-CAM leaves a force of 0.8 eV/Å, net of any in the perfect cell, on an atom of a localised state that misses being stable by 0.36 eV, so that state might gain up to some tenths of an eV by relaxing.", "These further numbers aren't settled. A state at a charge of +1 isn't counted, since some of the charge is in a band. If it is counted, then by DD-RSH-CAM's own states, at +1, 0, −1, −2 and −3, (+1/0) lies 0.04 eV above the valence-band top. The energy of so spread a hole depends on the cell. At its one k-point, the perfect crystal's highest filled level lies 0.16 eV below the valence-band top, and the hole gains up to 0.26 eV by exchange with itself."]}, "run_times": {"this_property": ["Our DFT code, r²SCAN DFPT permittivity and Born charges with their ground state (8 atoms, 128 k-points, further k-points of its own for the field's response): 37 s on 16 vCPUs (AMD EPYC).", "Our DFT code, RPA@r²SCAN dielectric matrix at one q-point with its ground state (8 atoms, 4 k-points, 702 empty bands, 150 eV screening cutoff): 24 s on 16 vCPUs (AMD EPYC).", "Our DFT code, DD-RSH-CAM single point (8 atoms, 100 k-points): 80 s on 16 vCPUs (AMD EPYC).", "Our DFT code, DD-RSH-CAM's screened stand-in single point with band energies (8 atoms, 100 k-points, bands at 3 k-points): 2.2 min on 16 vCPUs (AMD EPYC).", "Our DFT code, r²SCAN single point (8 atoms, 60 k-points): 13 s on 4 vCPUs (AMD EPYC).", "Our DFT code, HSE06 single point with band energies (8 atoms, 100 k-points, bands at 3 k-points): 94 s on 16 vCPUs (AMD EPYC).", "Our DFT code, r²SCAN single point with band energies (8 atoms, 5×5×5 k-mesh, bands at 4 k-points): 16 s on 4 vCPUs (AMD EPYC).", "Our DFT code, r²SCAN DFPT Γ-point phonons, permittivity and Born charges with their ground state (8 atoms, 128 k-points, further k-points of its own for the field's response): 67 s on 16 vCPUs (AMD EPYC).", "pydefect, finite-size charge corrections, 44 runs: 1 to 3 s each on 4 vCPUs (AMD EPYC), summing to 96 s.", "Its runs, timed or not, include those on the perfect crystal, and the semilocal search for the defect's structures."]}}